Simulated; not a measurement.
{"formula": "N2H9InP2O8", "space_group": "Fdd2", "property": "lattice thermal conductivity", "of": {"temperature_K": 300}, "method": {"name": "harmonic phonons by finite displacements in r²SCAN", "program": "Our DFT code for the forces and phonopy 4.13 for the interpolation, with our own scripts for the force constants and sums", "known_error": "In our tests of r²SCAN, 11 of 136 crystals with a measured structure had an imaginary mode, and in 7 crystals whose lowest mode was at 20i to 73i cm⁻¹, VASP's lay within 9 cm⁻¹ of it."}, "notes": ["The remaining notes are on the crystal's structure and ground state.", "The gap in r²SCAN is typically 20 to 30% too narrow, by our tests."], "caution": "Some of these results are doubtful; see the notes after them.", "structure": {"cell": {"a": 9.055, "b": 17.662, "c": 9.842}, "sites": [["N", "16b", 0.0759, 0.101, 0], ["H", "8a", 0, 0, 0.7196], ["H", "16b", 0.0233, 0.3743, 0.5242], ["H", "16b", 0.0739, 0.0763, 0.905], ["H", "16b", 0.1606, 0.1395, -0.0059], ["H", "16b", 0.1474, 0.3107, 0.3232], ["In", "8a", 0, 0, 0.3567], ["P", "16b", 0.0339, 0.2989, 0.8758], ["O", "16b", 0.019, 0.1218, 0.3393], ["O", "16b", 0.0775, 0.2522, 0.751], ["O", "16b", 0.0806, 0.0538, 0.7248], ["O", "16b", 0.0905, 0.247, 0.4444]], "relaxed_in": "r²SCAN", "starting_structure": "a calculated one from the Materials Project"}, "values": {"conductivity_W_per_m_K": null}, "ground_state": {"method": "r²SCAN", "program": "our DFT code", "energy_above_hull_meV_per_atom": 0, "magnetic_order": "none"}, "notes_on_the_results": {"notes": ["No conductivity was calculated, since the Boltzmann equation needs every phonon to be real.", "There are imaginary modes at 5 of the 5 wavevectors that were calculated. The lowest calculated mode is 486i cm⁻¹ at Γ. It has 60% of its kinetic energy on H, 23% on P and 10% on O. H moves furthest. So the crystal would distort at 0 K, unless zero-point motion prevents it. Heat can make such a structure stable, which harmonic phonons can't show."]}, "run_times": {"this_property": ["Our DFT code, r²SCAN single point, 301 runs: from 10 s (44 atoms, 4×4×4 k-mesh) to 59 s (88 atoms, 32 k-points) on 16 vCPUs, summing to 2.1 h.", "Our DFT code, r²SCAN DFPT permittivity and Born charges with their ground state (44 atoms, 32 k-points, further k-points of its own for the field's response): 23 s on 16 vCPUs (AMD EPYC).", "phonopy, phonon spectrum and thermal properties from given force constants (44 atoms): 20 s on 4 vCPUs (AMD EPYC).", "phonopy, phonon density of states from given force constants (44 atoms): 8 s on 4 vCPUs (AMD EPYC).", "Together these used 34 vCPU-hours."]}}